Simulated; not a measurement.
{"formula": "Hg7CdH12", "space_group": "P-1", "property": "orbital make-up of the electronic states", "method": {"name": "r²SCAN, with Löwdin's projections of the states", "program": "our DFT code", "known_error": "In our tests on 61 crystals, our DFT code and VASP agreed within 0.05 eV on a centre and 1 point on a share nine times in ten, but another choice of orbitals often changes a share by 10 to 60% of itself, and typically moves a centre by 0.1 eV, or by 0.3 for an early metal's d and 0.7 for a metal's p."}, "notes": ["Our DFT code projects the states on free atoms' orbitals, made orthogonal by Löwdin's method, and our own script averages over energy, so counts and shares are approximate.", "A shell's centre is the mean energy of the middle 80% of its filled states, over all its element's atoms, and its marks are the means around their 10% and 90% points. Its count includes its share of the bonds, so a formally empty shell has one too.", "In our tests against measurement (in arXiv:1505.05245 and arXiv:2007.11150), r²SCAN put the d states of Zn and Cd 1.6 to 3.2 eV too high.", "Energies are from the Fermi level, and states are counted down to −12 eV, or −17 for Hg 5d and Cd 4d. A shell may have gaps between its marks, so its centre is a mean and needn't be a level. Weight in a distant band can pull a mark far out, and the centre too.", "Densities of states are of both spins, and are converged to about 5%, except beside narrow peaks and in dips. Those at the Fermi level are averaged over about 0.1 eV, so beside a steep edge they take in its tail.", "These states are calculated without spin–orbit coupling, which would split Hg 5d."], "caution": "Some of these results are doubtful; see the notes after them.", "structure": {"cell": {"a": 6.438, "b": 7.749, "c": 8.183, "alpha": 62.75, "beta": 91.19, "gamma": 79.06}, "sites": [["Hg", "1a", 0, 0, 0], ["Hg", "2i", 0.2221, 0.308, 0.1033], ["Hg", "2i", 0.3861, 0.5959, 0.2178], ["Hg", "2i", 0.4705, 0.1707, 0.5674], ["Cd", "1d", 0.5, 0, 0], ["H", "2i", 0.0307, 0.1535, 0.5352], ["H", "2i", 0.0613, 0.4583, 0.6942], ["H", "2i", 0.0588, 0.8647, 0.4069], ["H", "2i", 0.1458, 0.4553, 0.6338], ["H", "2i", 0.1923, 0.7585, 0.7892], ["H", "2i", 0.2838, 0.7821, 0.7341]], "relaxed_in": "r²SCAN", "starting_structure": "a calculated one from the Alexandria database"}, "values": {"filled_shells": {"Hg 5d": {"electrons_per_atom": 10.0, "centre_eV": -6.87, "lower_mark_eV": -7.4, "upper_mark_eV": -6.4}, "Cd 4d": {"electrons_per_atom": 10.0, "centre_eV": -9.07, "lower_mark_eV": -9.2, "upper_mark_eV": -8.7}, "H 1s": {"electrons_per_atom": 1.0, "centre_eV": -7.16, "lower_mark_eV": -8.2, "upper_mark_eV": -5.9}}, "states_at_the_fermi_level_per_eV_per_atom": 0.017, "mean_states_per_eV_per_atom_in_ranges_from_the_fermi_level": {"−1.5 to 0 eV": 0.096, "−0.3 to 0 eV": 0.03, "0 to 0.3 eV": 0.022, "0 to 1.5 eV": 0.15}, "shares_at_the_fermi_level_percent": {"H 1s": 9, "Hg 5d": 2, "the rest": 89}, "states_at_the_fermi_level_per_eV_per_atom_of_its_element": {"Hg 5d": 0.001, "Cd 4d": 0.0, "H 1s": 0.003}}, "ground_state": {"method": "r²SCAN", "program": "our DFT code", "energy_above_hull_meV_per_atom": 70, "magnetic_order": "none"}, "notes_on_the_results": {"notes": ["Within 1.5 eV of the Fermi level the density of states, per eV and atom and averaged over about 0.1 eV, is highest (0.30) at the upper end of that range. Within 1.5 eV of the Fermi level it is lowest (0.011) at +0.05 eV.", "The rest of the states lies in shells that aren't named, such as most elements' outer s, or in no orbital, as between the atoms. At the Fermi level it is so large that the named shells are a poor description. Most metals' empty p shells aren't projected on, so their neighbours' counts and shares take in part of that weight."]}, "run_times": {"this_property": ["Our DFT code, r²SCAN single point with density of states (20 atoms, 180 k-points, 990-point k-mesh for the density of states): 2.7 min on 16 vCPUs (Intel Xeon)."]}}